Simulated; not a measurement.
{"formula": "PdGe2", "space_group": "Fm-3m", "property": "surface energy and work function", "of": {"face": "(1 0 0)", "termination": "half a plane of Pd, with 2 Ge at 1.50 Å beneath it as cut"}, "method": {"name": "r²SCAN on a slab", "program": "dft", "known_error": "In our r²SCAN tests, work functions were 0.2 eV too low on average and up to 0.7 (37 faces of 16 crystals), and five elements' mean surface energies within 21% of measurement; compounds' are untested."}, "notes": ["The surface stress is rough: in our test on one face of a metal, it went from 0.8 to 1.9 N/m with the mesh and the thickness.", "The cut leaves half of one plane on each side, and a face that ends in a whole plane can have very different values.", "The cut breaks 22.1 Pd–Ge (2.60 Å) bonds per nm², for the two new faces together.", "The slab is bare and stoichiometric. A learned potential (PET-OMat) chose its cut and starting positions, from which r²SCAN relaxed it. A reconstruction may have been missed, and no other thickness was tried."], "caution": "Some of these results are doubtful; see the notes after them.", "structure": {"cell": {"a": 6.012}, "sites": [["Pd", "4a", 0, 0, 0], ["Ge", "8c", 0.25, 0.25, 0.25]], "relaxed_in": "r²SCAN", "starting_structure": "a guess, made by putting other elements into a known structure and scaling its cell", "slab": {"atoms": 30, "thickness_A": 15.0, "surface_cell": {"a": 6.01, "b": 6.01, "gamma": 90.0}}}, "values": {"surface_energy_J_per_m2": 0.71, "work_function_eV": 4.86, "tensile_surface_stress_averaged_over_directions_N_per_m": 0.6, "outer_atoms_move_out_from_slab_middle_A": {"Pd": -1.15}}, "ground_state": {"method": "r²SCAN", "program": "dft", "energy_above_hull_meV_per_atom": 150, "magnetic_order": "none"}, "notes_on_the_results": {"notes": ["Relaxing moves Pd atoms by up to 1.1 Å, so the values are of a face that has rearranged, and may no longer end as it was cut.", "Another cut of this face gives 0.81 J/m², as the mean of its two sides.", "The remaining notes are on the crystal's structure and ground state.", "Another structure of this formula, one built by analogy with a form of PtGe₂, in space group Pnnm, lies 45 meV per atom below the crystal."]}, "run_times": {"this_property": ["The learned potential PET-OMat, first guess at the structure, which DFT may not use (3 atoms): 8 s on 4 vCPUs (Intel Xeon).", "The learned potential PET-OMat, screening and relaxations of candidate slabs, 3 runs (at most 112 atoms): from 37 s (1 face) to 2.1 min (7 faces) on 16 vCPUs, summing to 3.4 min.", "r²SCAN relaxation in a fixed cell, 5 runs (cell with vacuum): from 11 s (15 atoms, 81 k-points, 6 steps) to 67 s (42 atoms, 27 k-points, 6 steps) on 16 vCPUs (AMD EPYC), summing to 3.1 min.", "r²SCAN single point, 4 runs: from 22 s (3 atoms, 3,211 k-points) to 46 s (3 atoms, 3,627 k-points) on 4 vCPUs (AMD EPYC), summing to 2.2 min.", "r²SCAN single point, 5 runs: from 22 s to 58 s (both of those: 30 atoms, 81 k-points, cell with vacuum) on 16 vCPUs, summing to 3.4 min.", "Together these used 2.8 vCPU-hours.", "These runs were for 5 cuts of its faces together."]}}